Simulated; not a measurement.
{"material": "amorphous Ni₆₀Zr₂₉Ti₁₁", "family": "amorphous metals", "design": {"base": "Ni", "second": "Zr", "second_percent": 29, "third": "Ti", "third_percent": 11, "fourth": null, "fourth_percent": 0}, "nominal_atomic_percent": {"Ni": 60.0, "Ti": 11.0, "Zr": 29.0}, "method": "One cell of this glass, which learned potentials quenched from the melt and DFT then relaxed. One cell's values scatter about the glass's. So fast a quench leaves more disorder than a real glass has, and the composition may really crystallise or unmix. VASP then calculated the cells in r²SCAN at one k-point, without spin. A cell counts as relaxed if no force is over 0.15 eV/Å. For the moduli, our DFT code relaxed the atoms of this cell further, to a tolerance of 0.01 eV/Å, in r²SCAN at one k-point, at VASP's volume and with spin treated as in VASP. No atom moved by more than 0.03 Å. Our DFT code then relaxed the atoms again under each of six strains, at ±1%. A cell gives no moduli if an atom then moves by over 0.15 Å. One k-point is coarse for a metal, so a finer mesh could move the moduli either way. The moduli are Voigt's averages, an upper bound. Neighbours are counted within the mean of their solid-angle shells, and their means are over the atoms. The mean bond length averages each kind of bond's median. The formation energy is from the elements' crystals and molecules, whose runs had their own cutoff and k-meshes, with no correction.", "check_against_measurements": {"summary": "Against measurements on amorphous metals, this method's mean error, and its root-mean-square error in a change, were: density 3% high and 9% (31 cases); Young's modulus 9% low and 17% (58 cases, and 2 with no value). Over amorphous materials of all sorts, they were 1% high and 2% for 50 bond lengths, and 1% high and 13% for 53 coordination numbers. No formation energy or thermal conductivity was compared. Magnetisations were compared almost only for alloys rich in Fe, Co and Ni. The spins start parallel, so a dilute alloy can keep a moment here and really be no ferromagnet, as Co₄₅Y₅₅ did, with 0.12 T. Moduli for which DFT relaxed the atoms under strain, as here, weren't compared with measurements. In those that were, a learned potential proposed how the atoms shift, which relaxes them less fully, and so gives stiffer values. So this record's method is probably further below measured moduli, on average, than that comparison shows.", "properties": {"density": {"bar": "missed, with an error in a change of 9%, against a bar of 5.5% and 80% for predicting no change", "least_change_taken_as_resolved": "10%"}, "Young's modulus": {"bar": "unchecked", "least_change_taken_as_resolved": "22%"}}}, "atoms_in_the_cell": {"Ni": 60, "Ti": 11, "Zr": 29}, "density_g_per_cm3": 7.613, "youngs_modulus_gpa": 85.363, "mean_coordination": 11.9, "mean_bond_length_angstrom": 2.74, "formation_energy_ev_per_atom": -0.317, "bulk_modulus_gpa": 156.302, "shear_modulus_gpa": 30.292, "failures": [], "structure_from_the_learned_potential": {"cubic_cell_side_angstrom": 11.337, "positions_angstrom": {"Ni": [[2.602, 5.069, 7.639], [9.952, 4.624, 11.228], [7.498, 7.316, 4.369], [9.604, 5.76, 8.565], [3.351, 0.181, 7.753], [7.609, 4.725, 0.585], [9.628, 0.501, 9.856], [10.732, 10.012, 6.226], [5.12, 6.94, 4.622], [9.059, 8.457, 0.8], [7.259, 2.429, 1.65], [0.262, 5.153, 7.401], [9.051, 6.7, 10.65], [1.723, 8.134, 10.139], [1.546, 4.345, 4.063], [10.324, 10.519, 1.263], [2.41, 10.72, 10.216], [1.584, 1.433, 8.966], [5.73, 1.189, 7.788], [3.64, 8.916, 8.64], [9.969, 7.905, 4.611], [2.626, 4.62, 0.328], [7.195, 3.138, 7.752], [3.603, 4.693, 2.582], [5.296, 1.311, 0.787], [10.917, 0.838, 7.606], [1.454, 9.511, 0.876], [6.449, 7.859, 6.491], [2.927, 6.638, 3.74], [9.658, 10.006, 8.32], [5.686, 10.027, 1.145], [5.656, 2.789, 5.977], [5.156, 2.904, 9.417], [5.267, 2.839, 3.378], [9.67, 2.347, 0.299], [11.121, 6.818, 0.739], [8.575, 5.071, 4.522], [0.853, 3.227, 10.975], [7.366, 10.816, 8.795], [1.39, 0.154, 5.783], [10.389, 3.351, 4.376], [4.917, 4.671, 7.883], [5.82, 9.441, 4.78], [1.009, 2.01, 3.95], [1.74, 7.334, 7.832], [8.344, 0.158, 4.469], [3.078, 1.85, 11.081], [9.012, 3.818, 2.351], [3.661, 2.595, 7.383], [8.754, 6.699, 6.441], [0.568, 6.527, 3.267], [6.437, 0.309, 5.742], [5.739, 7.117, 8.586], [3.376, 11.168, 1.306], [5.908, 9.111, 9.862], [4.406, 6.484, 1.228], [1.733, 6.079, 5.704], [10.411, 10.273, 3.929], [3.317, 9.691, 6.053], [5.946, 7.98, 2.6]], "Ti": [[2.103, 6.807, 1.332], [9.322, 3.934, 6.8], [8.004, 8.125, 8.778], [2.735, 3.479, 9.395], [5.464, 9.94, 7.368], [11.161, 8.608, 2.357], [3.936, 7.259, 6.661], [10.434, 1.085, 5.325], [10.66, 7.689, 7.437], [8.412, 1.043, 7.395], [10.821, 5.627, 5.149]], "Zr": [[3.836, 8.868, 0.06], [1.227, 8.524, 5.138], [0.623, 0.752, 0.024], [7.433, 2.087, 10.265], [7.239, 5.104, 9.367], [2.991, 2.301, 2.295], [1.191, 2.87, 6.495], [9.672, 1.235, 2.481], [3.782, 9.048, 3.271], [10.702, 9.025, 10.42], [6.617, 5.341, 6.219], [0.229, 4.136, 1.925], [10.482, 2.928, 9.164], [7.835, 10.641, 0.013], [6.259, 5.277, 2.944], [3.778, 6.276, 9.786], [1.356, 11.051, 3.106], [8.13, 9.378, 2.902], [6.675, 7.342, 0.246], [3.829, 4.378, 5.186], [0.59, 5.78, 9.883], [5.98, 0.355, 3.011], [3.858, 0.872, 5.332], [4.823, 0.18, 9.955], [1.247, 10.079, 8.057], [7.706, 2.655, 4.53], [8.303, 9.475, 6.071], [9.172, 6.331, 2.294], [5.117, 3.863, 0.443]]}}, "structure_relaxed_by_dft": {"cubic_cell_side_angstrom": 11.344, "positions_angstrom": {"Ni": [[2.645, 5.082, 7.619], [9.904, 4.541, 11.234], [7.491, 7.321, 4.355], [9.594, 5.734, 8.538], [3.344, 0.186, 7.751], [7.593, 4.775, 0.587], [9.725, 0.423, 9.913], [10.67, 10.079, 6.183], [5.108, 6.908, 4.575], [9.159, 8.461, 0.785], [7.251, 2.473, 1.675], [0.275, 5.102, 7.45], [9.095, 6.68, 10.658], [1.735, 8.15, 10.17], [1.523, 4.391, 4.093], [10.358, 10.554, 1.268], [2.417, 10.699, 10.229], [1.598, 1.419, 8.99], [5.747, 1.177, 7.758], [3.627, 8.961, 8.602], [9.966, 7.897, 4.61], [2.619, 4.694, 0.285], [7.187, 3.121, 7.752], [3.557, 4.756, 2.558], [5.34, 1.318, 0.791], [10.919, 0.839, 7.627], [1.527, 9.509, 0.905], [6.406, 7.812, 6.459], [2.876, 6.694, 3.844], [9.66, 9.992, 8.303], [5.703, 10.07, 1.168], [5.653, 2.755, 5.918], [5.163, 2.931, 9.404], [5.257, 2.841, 3.298], [9.721, 2.236, 0.311], [11.167, 6.787, 0.775], [8.567, 5.081, 4.525], [0.872, 3.209, 11.057], [7.382, 10.823, 8.791], [1.403, 0.159, 5.817], [10.394, 3.34, 4.341], [4.935, 4.695, 7.882], [5.747, 9.389, 4.813], [1.083, 2.063, 4.029], [1.696, 7.323, 7.894], [8.394, 0.142, 4.556], [3.13, 1.87, 11.051], [9.009, 3.848, 2.363], [3.701, 2.623, 7.393], [8.717, 6.689, 6.454], [0.508, 6.553, 3.313], [6.411, 0.222, 5.726], [5.743, 7.152, 8.576], [3.379, 11.186, 1.378], [5.908, 9.117, 9.854], [4.434, 6.47, 1.151], [1.663, 6.107, 5.767], [10.428, 10.293, 3.892], [3.304, 9.711, 6.028], [5.959, 8.027, 2.61]], "Ti": [[2.145, 6.802, 1.449], [9.323, 3.902, 6.835], [8.042, 8.144, 8.798], [2.673, 3.5, 9.382], [5.472, 9.951, 7.361], [11.242, 8.628, 2.332], [3.886, 7.276, 6.622], [10.494, 1.129, 5.31], [10.637, 7.695, 7.414], [8.425, 1.014, 7.381], [10.79, 5.603, 5.203]], "Zr": [[3.889, 8.879, 0.042], [1.175, 8.548, 5.151], [0.691, 0.721, 0.054], [7.46, 2.147, 10.294], [7.226, 5.157, 9.367], [2.968, 2.334, 2.252], [1.222, 2.85, 6.539], [9.564, 1.217, 2.505], [3.737, 9.067, 3.232], [10.764, 9.041, 10.393], [6.6, 5.296, 6.191], [0.224, 4.176, 1.943], [10.548, 2.886, 9.191], [7.856, 10.653, 0.005], [6.253, 5.265, 2.916], [3.764, 6.285, 9.753], [1.346, 11.1, 3.133], [8.182, 9.398, 2.899], [6.739, 7.382, 0.249], [3.806, 4.376, 5.152], [0.548, 5.767, 9.918], [6.004, 0.356, 3.032], [3.836, 0.856, 5.307], [4.859, 0.186, 9.938], [1.23, 10.045, 8.046], [7.704, 2.679, 4.516], [8.254, 9.428, 6.075], [9.181, 6.369, 2.319], [5.107, 3.86, 0.418]]}}, "run_times": ["tight r²SCAN relaxation in our DFT code, 6 runs (100 atoms): 29 to 170 s each on 16 vCPUs (AMD EPYC, Intel Xeon).", "r²SCAN relaxations in our DFT code at a strain of each sign, 19 runs (100 atoms): 65 to 200 s each on 16 vCPUs (AMD EPYC, Intel Xeon)."]}